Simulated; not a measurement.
{"film": "CoSi", "face": "CoSi(100)", "precursor": "CoH(PF3)4", "co_reactants": ["SiH4"], "about": "A calculated cycle of thermal atomic layer deposition (ALD), in growth on one face of the film itself, so it says nothing of nucleation on another material. Its values are calculated, and use a measurement only where they say so. The precursor and the process may never have been tried, and volatility wasn't calculated. * marks an adsorbed species, (g) a gas and (s) a solid. Formulas show which atoms are joined, and no multiple bonds.", "caveat": "In rev-vdW-DF2's tests of this slab with Cl, CO and an adatom, a finer k-mesh than the energies' moved an energy of adsorption by up to 0.008 eV (0.5%), a wider cell (where the site was the same) by 0.005 eV (0.3%), and more held layers by 0.01 eV (0.7%), where the percentages are of those energies' mean size. The clean slab has no moment in rev-vdW-DF2, but r²SCAN+rVV10 has a magnetic state that is 20 meV an atom lower, which isn't used.", "series": ["Thermal ALD on CoSi(100) with SiH4, in which the metal's precursor changes", "Thermal ALD on CoSi(100) from CoH(PF3)4, in which the co-reactant changes", "Thermal ALD from CoH(PF3)4 and SiH4, in which the film or its face changes"], "conditions": "CoH(PF3)4 at 10 Pa for 2 s, then SiH4 at 100 Pa for 10 s, each followed by 5 s in vacuum.", "method": {"slab": "The slab was cut from the crystal at rev-vdW-DF2's lattice (a = 4.419 Å), and is 7.5 Å thick, with its lowest 50% of atoms held and Co and Si outermost. In rev-vdW-DF2 it had the lowest surface energy, by only 1 to 3%, of 29 endings of 6 low-index faces that aren't polar, each in its smallest cell, at chemical potentials midway between those of the film's equilibria with its two neighbouring solids.", "dft": "Plane-wave PAW DFT in our DFT code. Each adsorbed fragment and each step was calculated alone on a slab about 11 to 14 Å wide. Learned potentials proposed poses and paths, and rev-vdW-DF2 gave the structures and the adsorbates' harmonic vibrations. r²SCAN+rVV10, optB88-vdW and RPBE are single points on those. optB88-vdW is close kin to rev-vdW-DF2, so their agreement shows little. RPBE has no dispersion, and can leave a molecule unbound on those structures, which acts as a false barrier to its landing, so its kinetics means little for bulky precursors. r²SCAN+rVV10 would make this slab a magnet, so for states with a moment it ran without spin, and rev-vdW-DF2's change with spin was added. ", "network": "The steps were listed by rule: the loss of each ligand, the scissions of small fragments, chosen transfers of H and of ligands, and the ways to volatile products. A step outside that list may be faster. A metal complex or silane that any of our cycles doses is taken only in the pose in which it lands, even where a step makes it on the face. Some have a form that is lower by 0.2 to about 2 eV, so such a step can be far too slow.", "rates": "Harmonic transition-state theory, on the adsorbates' own modes less a saddle's lowest, with those under 50 cm⁻¹ raised to that, and ideal gases with their full entropy. There's no tunnelling, and equivalent paths count once. Diffusion and a molecule's landing in its adsorbed state are assumed to have no barrier. An atom joins or leaves a solid, with no barrier, as a bare adatom. On a flat face a lone one usually lies well above the solid, so the last ligand may leave more easily at a real step or island. A metal atom can also do so with one of the face's O, as at a kink, and in a further run with one halogen. Either can give etching, which may or may not be real. Where DFT's layers of a compound film's own elements, or of Al or Zn, gather into islands, atoms also pass straight between those and the solids, which can speed etching as well as growth, though a step's values are a lone adatom's. Other atoms first have to leave theirs.", "simulation": "Our own mean-field rate equations, with 15 sites a nm² and nothing fitted to measurements, ran from the clean face for up to 100 cycles. Residues can go on building up for thousands, so even a growth that isn't marked as still changing may later fall, or stop. By-products never return, one with a metal, Si or B but no C or H leaves no faster than its vapour pressure in that functional allows (where it isn't also a reactant, and the calculated solids and 100 Pa of O2 can make it up; RPBE's is often many powers of ten above the others', and can give false etching), and the face keeps its structure. In a cycle, residues stay on top and block the face, and a solid that their chemical potentials favour is only noted. The precursor was also run by itself, on the steps that all its cycles on this face share, and once more with its metal's carbides, nitrides, oxides and phosphides free to grow and one atomic layer of the film within reach. Any carbon of its own can also become graphite, with no barrier, in a third such run, and in no other. In those three its own O, and its N except on a nitride, are crowded as its other fragments are. No other solid has a surface of its own, so the model can miss the growth of an oxide that ends a real window. The cycles ended sooner only where they repeated exactly, or were very slow to integrate. Any others are marked as still changing if their deposit varied by over 5% plus 0.005 atoms a nm² in the last 30, unless they swing. A swing's mean can depend on the time steps. The metal and each calculated compound of the film's two elements can grow, with no barrier to nucleation or to mixing, though a bare metal atom reaches a compound only through its pure solid, and one atomic layer of the earlier film can react in each cycle, or in the whole of a reactant's run by itself. Many windows rest on that depth. Si or B that nothing takes up stays adsorbed, so its dose limits itself by assumption. Bare foreign adatoms that are under 1e-20 a site name no solid, unless the face also holds islands of them, or bare carbon chains.", "crowding": "A fragment's binding weakens as in DFT's layers of it, or of one with the same two or more atoms other than H, and steeply beyond the densest, which a small cell can make too sharp for a large ligand. Any other, and NH3, is raised by the layer's spreading pressure times its van der Waals footprint, and if it's volatile by at most its binding. Any attraction in DFT's layers is left out, unless single atoms gather into islands. A gas with a calculated vapour pressure counts as volatile above 1e-4 Pa, a sharp switch that can itself start or stop the growth. Only this cycle's own layers lend their curves, so another cycle on this face may crowd the same fragment differently. A molecule that may lie on top of the layer takes almost no room, so one that evaporates slowly can pile up past a layer. A metal complex's saddle is raised as its reactants are, and any other by the mean of its two sides. There are no hydrogen bonds between unlike species, so NH3 and H2O are hindered too much. In 5678 of our rev-vdW-DF2 calculations of a fragment or a saddle in a layer of another, made after this rule was chosen, the mean rise was 0.52 eV, and 0.80 eV by this rule, whose mean error was 0.50 eV (77% of the rises' mean size). 40% of those layers were of O, CO, Cl or F, and 75% on pure metals. A full layer can jam, since a step's products need their whole size in it, which can give a false lack of growth. Growth can be very sensitive to those sizes: making one residue 7% smaller cut one cycle's a hundredfold, and giving fragments that differ only in H their own sizes, in place of one, moved some onsets by over 200 K, in several functionals alike. The model also assumes that H crowds only H, that bare metal atoms crowd only each other, that a co-reactant's own O, N, halogen, Si, B, Al or Zn species crowd only each other (but for O beside a halide or oxide precursor), and that all the rest crowd each other. In DFT's layers those groups do crowd each other. The assumption stands in for a real layer's defects and for reactions on top of it, so the groups' amounts can add up to more than a real face holds. One further run has a single group."}, "checks_against_measurements": ["This model missed our pass mark against published processes (70% of each outcome right, and temperatures within 50 K, better than guessing their median and 75% in order). So did an earlier version, whose cases guided its changes. It ran at its own doses, on flat faces, and is fitted to no case, but wasn't built blind to any. Growth counted, self-limited or not, at any temperature that the paper tried, unless one foreign solid stayed favoured. The figures are rev-vdW-DF2's. Its new cases are too few for a pass. Of 6 processes that grew the metal, it grew it in 3, but all of those are just old cases with one more dose. In 6 that grew an oxide or a nitride, it grew no metal, but nothing else either. For 7 precursors, its temperatures of decomposition were a mean 219 K from the published ones (42% of the absolute temperature; +162 K with its sign), or 120 K (23%; +40 K) if their carbon can become graphite, against 85 K for guessing their median. Many of the published ones are only upper bounds, and one is disputed. On the old cases, which are no test of the changes, it grew the metal in 19 of the 24 that did (RPBE in 4, and rev-vdW-DF2 in 2 if every adsorbate crowds every other), and wrongly in 3 of the 11 that didn't. It was off by 78 K (16%; +58 K) in 18 lowest reported temperatures of growth, against 47 K for guessing, and by 267 K (50%; +255 K) in 8 of decomposition, or 126 K (24%; +37 K) with graphite, against 86 K. Temperatures outside 50 to 650 °C count as those ends, and without graphite 9 of the 15 precursors didn't decompose below 650 °C. Most of the processes that grew the metal burn the ligands of Ru, Rh or Ir, and none confirms the model's growth from a chloride, or of a silicide or an aluminide.", "Against the tabulated enthalpies of 26 whole reactions of 12 precursors (halides, carbonyls and RuO₄), for each molecule of precursor, the mean absolute error was 1.57 eV (47% of the mean size) in rev-vdW-DF2, 1.59 (47%) in r²SCAN+rVV10, 1.94 (57%) in optB88-vdW and 1.76 (52%) in RPBE. Every one was too far uphill in every method, so the methods' spread doesn't show this error. VASP repeated three of them in all but RPBE, and was a further 0.05 to 0.36 eV uphill (2% to 13% of the error). In rev-vdW-DF2, 93 differences between them of over 0.3 eV (5.1 on average) were 15% off, and 95% had the right sign. So rev-vdW-DF2 missed our pass mark (0.5 eV and 15%). For 3 that burn two precursors' ligands, the mean absolute error was 5.53 eV (8.9% of the mean size) in rev-vdW-DF2, 4.46 (7.1%) in r²SCAN+rVV10, 5.67 (9.1%) in optB88-vdW and 4.88 (7.8%) in RPBE. So rev-vdW-DF2 missed our pass mark (the same).", "Against 15 barriers of small molecules on Ru, Rh, Ir and NiAl, derived from measurements (three are those of functionals that match molecular beams, one of them RPBE), the mean absolute error was 0.41 eV (46% of the mean size) in rev-vdW-DF2, 0.50 (55%) in r²SCAN+rVV10, 0.35 (39%) in optB88-vdW and 0.16 (18%) in RPBE. On average rev-vdW-DF2 put the 7 from the gas 0.56 eV (77%) too low, the 5 splittings on the surface 0.29 eV (31%) too low and the 3 recombinations 0.28 eV (22%) too high. In rev-vdW-DF2, 29 differences between them of over 0.2 eV (0.87 on average) were 58% off, and 86% had the right sign. So rev-vdW-DF2 missed our pass mark (0.2 eV and 25%, with differences under 50% off and 85% right in sign). RPBE met it. Trends between faces are barely tested. No measured case had a halogen, a precursor or a large ligand, or was on Mo or a silicide.", "Against 9 binding energies of H, O and small molecules on Ru, Rh and Ir, derived from measurements, the mean absolute error was 0.33 eV (29% of the mean size) in rev-vdW-DF2, 0.49 (43%) in r²SCAN+rVV10, 0.33 (29%) in optB88-vdW and 0.29 (25%) in RPBE. In rev-vdW-DF2, all of them were too strong. RPBE's error is mostly that of NH₃ and two alkanes, which it binds too weakly or not at all. In rev-vdW-DF2, 7 differences between them of over 0.2 eV (0.61 on average) were 25% off, and 100% had the right sign. So rev-vdW-DF2 missed our pass mark (0.2 eV and 25%, with differences under 50% off and 85% right in sign). Trends between faces are barely tested. No measured case had a halogen, a precursor or a large ligand, or was on Mo or a compound."], "this_network": {"fragments": 37, "steps": {"with a saddle": 36, "with no saddle on their lowest proposed path": 6, "with an estimated top": 2, "dropped, since a fragment of theirs falls apart by itself": 1}, "layers": 9}, "how_steps_are_given": "Each functional's list is the reaction energy and the barrier (electronic, in eV), and log10 of the rate constant per second at 200, 300 and 400 °C. All are for the bare face, and count from reactants that lie apart, so crowding changes them. A rate is the constant times each reactant's coverage, and a landing's is for one site at its dose's pressure. The bonds and the prefactor are rev-vdW-DF2's, and the prefactor goes with the electronic barrier at 300 °C. The lists of fastest steps rank only scissions, chosen transfers and desorption, and not additions or most other reverse steps, which may be faster.", "cycle": {"simulation": "rev-vdW-DF2's at 400 °C", "outcome": "no growth of CoSi, with solid SiP favoured", "route": "A closed route for one unit of film, which doesn't run at any useful rate. It's pieced together from the commonest steps in any of that simulation's cycles, with a preference for taking up a co-reactant and for ordinary by-products.", "net": {"reaction": "CoH(PF3)4(g) + SiH4(g) → CoSi(s) + 4 PF3(g) + 5/2 H2(g)", "electronic energy, and free energy at 200, 300 and 400 °C with each gas at 1 bar, in eV": {"rev-vdW-DF2": [0.7, -2.72, -3.36, -3.99], "r²SCAN+rVV10": [1.65, -1.77, -2.41, -3.04], "optB88-vdW": [0.89, -2.53, -3.17, -3.8], "RPBE": [0.33, -3.09, -3.73, -4.36]}, "agreement": "The functionals agree on the sign at 300 °C, where they differ by up to 1.32 eV, or 42% of its mean size.", "by_other_methods": {"about": "Enthalpy at 298 K, partly from measurement. The gases and the solid's free atoms are in each method, in Gaussians, with rev-vdW-DF2's vibrations. The atoms condense by their elements' measured enthalpies of sublimation (CRC Handbook, 2000), and a compound forms from its elements in rev-vdW-DF2. It has no spin–orbit coupling, whose lowering of a heavy atom would put deposition further downhill. No rate or simulation uses it. Against the tabulated enthalpies of 12 reductions of gaseous halides and oxides by H₂, the mean absolute error was 0.46 eV (20% of the mean size) in ωB97M-V, 0.55 (23%) in ωB97M(2) and 0.35 (15%) in CCSD(T). So ωB97M-V missed our pass mark (0.5 eV and 15%). On the 26 reactions by which the slabs' methods were checked, the mean absolute error was 0.72 eV (21% of the mean size) in ωB97M-V, 0.85 (25%) in ωB97M(2) and 0.32 (9.4%) in CCSD(T). On the 3 that burn ligands, the mean absolute error was 1.68 eV (2.7% of the mean size) in ωB97M-V, 1.68 (2.7%) in ωB97M(2) and 0.32 (2.1%) in CCSD(T) (on the 1 that gave a value). No scored case had Rh or Ir. The double hybrid ωB97M(2) can break down on Ni and Co complexes: it gives 4.0 eV for Ni(CO)4 → Ni + 4 CO, over twice CCSD(T)'s 1.9. No scored case had Co.", "enthalpy_at_25_°C_eV": {"ωB97M-V": -0.56, "ωB97M(2)": 2.68}}}, "doses": [{"dose": "CoH(PF3)4", "sum": "CoH(PF3)4(g) + Si* → CoSi(s) + 4 PF3(g) + 1/2 H2(g)", "steps": [{"step": "CoH(PF3)4(g) → CoH(PF3)4*", "rev-vdW-DF2": [-0.72, 0.0, 3.6, 3.6, 3.5], "r²SCAN+rVV10": [-0.84, 0.0, 3.6, 3.6, 3.5], "optB88-vdW": [-0.95, 0.0, 3.6, 3.6, 3.5], "RPBE": [0.58, 0.58, -7.4, -6.2, -5.3]}, {"step": "CoH(PF3)4* → Co(PF3)4* + H*", "note": "Its lowest proposed path had no saddle. Any further barrier is the height of a pose on that path over the lowest one.", "rev-vdW-DF2": [-0.1, 0.28, 10.2, 10.8, 11.2], "r²SCAN+rVV10": [-0.19, 0.32, 9.7, 10.4, 10.9], "optB88-vdW": [-0.12, 0.26, 10.4, 11.0, 11.4], "RPBE": [0.02, 0.27, 10.2, 10.8, 11.3], "log10_prefactor": 13.2}, {"step": "Co(PF3)4* → Co(PF3)3* + PF3*", "note": "Its top isn't a converged saddle, but is held where a learned potential's was.", "rev-vdW-DF2": [-2.46, 0.22, 8.8, 9.2, 9.5], "r²SCAN+rVV10": [-2.76, 0.1, 10.0, 10.2, 10.4], "optB88-vdW": [-2.27, 0.28, 8.1, 8.7, 9.0], "RPBE": [-1.92, 0.64, 4.3, 5.5, 6.3], "log10_prefactor": 11.1}, {"step": "Co(PF3)3* → Co(PF3)2* + PF3*", "note": "Its lowest proposed path had no saddle. Any further barrier is the height of a pose on that path over the lowest one.", "rev-vdW-DF2": [-1.13, 0.13, 11.2, 11.5, 11.6], "r²SCAN+rVV10": [-1.2, 0.28, 9.7, 10.2, 10.6], "optB88-vdW": [-1.08, 11.2, 11.4, 11.6], "RPBE": [-1.4, 0.0, 12.6, 12.6, 12.6], "log10_prefactor": 12.6}, {"step": "Co(PF3)2* → Co(PF3)* + PF3*", "note": "Its lowest proposed path had no saddle. Any further barrier is the height of a pose on that path over the lowest one.", "rev-vdW-DF2": [-0.04, 0.02, 12.1, 12.1, 12.1], "r²SCAN+rVV10": [0.04, 0.15, 10.6, 10.9, 11.1], "optB88-vdW": [-0.04, 0.0, 12.4, 12.4, 12.4], "RPBE": [-0.11, 0.0, 12.7, 12.6, 12.6], "log10_prefactor": 12.3}, {"step": "Co(PF3)* → Co* + PF3*", "rev-vdW-DF2": [0.03, 0.45, 8.0, 8.8, 9.4], "r²SCAN+rVV10": [0.13, 5.8, 7.0, 7.9], "optB88-vdW": [0.01, 0.42, 8.4, 9.1, 9.7], "RPBE": [-0.07, 0.28, 9.8, 10.3, 10.7], "bonds_at_the_saddle": "Co–P 3.86 Å", "log10_prefactor": 12.8}, {"step": "PF3* → PF3(g)", "times": "4", "rev-vdW-DF2": [1.85, 1.85, -2.2, 1.0, 3.3], "r²SCAN+rVV10": [2.22, 2.22, -6.1, -2.2, 0.5], "optB88-vdW": [1.84, 1.84, -2.1, 1.1, 3.3], "RPBE": [1.29, 1.29, 3.8, 6.0, 7.5], "log10_prefactor": 17.3}, {"step": "2 H* → H2*", "times": "1/2", "rev-vdW-DF2": [-0.21, 0.22, 11.6, 12.0, 12.3], "r²SCAN+rVV10": [-0.26, 0.16, 12.2, 12.5, 12.7], "optB88-vdW": [-0.2, 0.26, 11.1, 11.6, 11.9], "RPBE": [-0.21, 0.26, 11.1, 11.6, 11.9], "bonds_at_the_saddle": "H–H 1.97 Å", "log10_prefactor": 13.9}, {"step": "H2* → H2(g)", "times": "1/2", "rev-vdW-DF2": [8.5, 9.6, 10.3], "r²SCAN+rVV10": [0.83, 0.83, 6.6, 8.0, 9.0], "optB88-vdW": [0.59, 0.59, 9.2, 10.2, 10.8], "RPBE": [0.44, 0.44, 10.8, 11.5, 11.9], "log10_prefactor": 15.3}, {"step": "Co* → Co(s)", "note": "r²SCAN+rVV10's energy is left out, since the adatom's borrowed change with spin wouldn't cancel against the solid's own. That functional's simulation still uses it.", "reaction_energy_eV": {"rev-vdW-DF2": -1.12, "optB88-vdW": -1.08, "RPBE": -0.96}}, {"step": "Co(s) + Si* → CoSi(s)", "reaction_energy_eV": {"rev-vdW-DF2": -1.09, "r²SCAN+rVV10": -0.94, "optB88-vdW": -1.0, "RPBE": -1.05}}]}, {"dose": "SiH4", "sum": "SiH4(g) → 2 H2(g) + Si*", "steps": [{"step": "SiH4(g) → SiH4*", "rev-vdW-DF2": [-1.07, 0.0, 5.2, 5.1, 5.1], "r²SCAN+rVV10": [-1.32, 0.0, 5.2, 5.1, 5.1], "optB88-vdW": [-0.95, 0.0, 5.2, 5.1, 5.1], "RPBE": [-0.51, 0.0, 5.2, 5.1, 5.1]}, {"step": "SiH4* → SiH3* + H*, with no saddle by assumption", "note": "Many starts of SiH4* fell apart as they relaxed on the learned potential PET-MAD, so the simulation lets it split and rejoin with no saddle, beside any path that has one. DFT didn't test that.", "reaction_energy_eV": {"rev-vdW-DF2": -0.36, "r²SCAN+rVV10": -0.41, "optB88-vdW": -0.27, "RPBE": -0.25}}, {"step": "SiH3* → SiH2* + H*", "rev-vdW-DF2": [0.04, 0.2, 11.6, 11.9, 12.1], "r²SCAN+rVV10": [-0.02, 0.16, 12.1, 12.3, 12.5], "optB88-vdW": [0.09, 0.25, 11.1, 11.5, 11.8], "RPBE": [0.06, 0.18, 11.8, 12.1, 12.3], "bonds_at_the_saddle": "Si–H 2.28 Å", "log10_prefactor": 13.7}, {"step": "SiH2* → SiH* + H*", "rev-vdW-DF2": [0.24, 0.24, 11.4, 11.8, 12.0], "r²SCAN+rVV10": [0.4, 0.4, 9.8, 10.5, 11.0], "optB88-vdW": [0.25, 0.25, 11.4, 11.8, 12.0], "RPBE": [0.24, 0.24, 11.3, 11.7, 11.9], "bonds_at_the_saddle": "Si–H 2.51 Å", "log10_prefactor": 13.9}, {"step": "SiH* → Si* + H*", "rev-vdW-DF2": [-0.04, 0.01, 12.9, 12.9, 13.0], "r²SCAN+rVV10": [-0.05, 0.0, 13.0, 13.1, 13.1], "optB88-vdW": [-0.04, 0.03, 12.7, 12.8, 12.8], "RPBE": [-0.05, 0.02, 12.9, 12.9, 13.0], "bonds_at_the_saddle": "Si–H 2.17 Å", "log10_prefactor": 13.1}, {"step": "2 H* → H2*", "times": "2", "values": "as above"}, {"step": "H2* → H2(g)", "times": "2", "values": "as above"}]}]}, "competing_reactions": {"fastest_steps_of_each_reactant_and_ligand": {"CoH(PF3)4*": [{"step": "CoH(PF3)4* → CoH(PF3)4(g)", "rev-vdW-DF2": [0.72, 0.72, 10.2, 11.4, 12.3], "r²SCAN+rVV10": [0.84, 0.84, 8.9, 10.4, 11.4], "optB88-vdW": [0.95, 0.95, 7.7, 9.4, 10.5], "RPBE": [-0.58, 0.0, 13.0, 13.1, 13.1], "log10_prefactor": 17.7}, {"step": "CoH(PF3)4* → Co(PF3)4* + H*", "values": "as above"}, {"step": "CoH(PF3)4* + H* → Co(PF3)4* + H2*", "rev-vdW-DF2": [-0.31, 0.33, 9.9, 10.6, 11.0], "r²SCAN+rVV10": [-0.45, 0.44, 8.8, 9.6, 10.3], "optB88-vdW": [-0.32, 0.33, 10.0, 10.6, 11.1], "RPBE": [-0.18, 0.11, 12.3, 12.5, 12.7], "bonds_at_the_saddle": "Co–H 2.03 Å, H–H 0.94 Å", "log10_prefactor": 13.5}], "SiH4*": [{"step": "SiH4* → SiH3* + H*", "rev-vdW-DF2": [-0.36, 0.09, 12.0, 12.1, 12.2], "r²SCAN+rVV10": [-0.41, 0.17, 11.1, 11.4, 11.6], "optB88-vdW": [-0.27, 0.07, 12.2, 12.3, 12.4], "RPBE": [-0.25, 0.11, 11.7, 11.9, 12.0], "bonds_at_the_saddle": "Si–H 1.93 Å", "log10_prefactor": 12.9}, {"step": "SiH4* → SiH4(g)", "rev-vdW-DF2": [1.07, 1.07, 4.8, 6.7, 8.0], "r²SCAN+rVV10": [1.32, 1.32, 2.1, 4.5, 6.1], "optB88-vdW": [0.95, 0.95, 6.0, 7.7, 8.9], "RPBE": [0.51, 0.51, 10.7, 11.6, 12.1], "log10_prefactor": 16.1}], "PF3*": [{"step": "PF3* → PF2* + F*", "rev-vdW-DF2": [0.28, 0.8, 4.3, 5.8, 6.8], "r²SCAN+rVV10": [0.3, 0.9, 3.3, 4.9, 6.1], "optB88-vdW": [0.25, 0.81, 4.2, 5.7, 6.7], "RPBE": [0.31, 0.91, 3.2, 4.8, 6.0], "bonds_at_the_saddle": "F–P 2.08 Å", "log10_prefactor": 12.8}, {"step": "PF3* → PF3(g)", "values": "as above"}]}, "the_precursor_alone": {"about": "One dose and purge of the precursor on the clean face at 400 °C, in rev-vdW-DF2's simulation.", "gases_given_off_less_taken_up_per_nm2": {"SiF4(g)": 3.2, "CoH(PF3)4(g)": -1.4, "SiHF3(g)": 0.94, "H2(g)": 0.21, "PF3(g)": 0.16, "SiF2(g)": 0.025}, "left_on_each_nm2": {"P*": 5.3, "Co*": 0.12, "SiF3*": 0.074}, "one_of_its_routes": "13/2 CoSi(s) + CoH(PF3)4(g) → 13/4 Co2Si(s) + Co(s) + 9/4 SiF4(g) + SiHF3(g) + 4 P*", "steps": [{"step": "CoH(PF3)4(g) → CoH(PF3)4*", "values": "as above"}, {"step": "CoH(PF3)4* → Co(PF3)4* + H*", "values": "as above"}, {"step": "Co(PF3)4* → Co(PF3)3* + PF3*", "values": "as above"}, {"step": "Co(PF3)3* → Co(PF3)2* + PF3*", "values": "as above"}, {"step": "Co(PF3)2* → Co(PF3)* + PF3*", "values": "as above"}, {"step": "Co(PF3)* → Co* + PF3*", "values": "as above"}, {"step": "PF3* → PF2* + F*", "times": "4", "values": "as above"}, {"step": "PF2* → PF* + F*", "times": "4", "rev-vdW-DF2": [-0.38, 0.36, 9.6, 10.2, 10.7], "r²SCAN+rVV10": [-0.29, 0.58, 7.2, 8.3, 9.0], "optB88-vdW": [-0.45, 0.33, 10.0, 10.6, 11.0], "RPBE": [-0.38, 0.39, 9.3, 10.0, 10.5], "bonds_at_the_saddle": "F–P 1.79 Å", "log10_prefactor": 13.4}, {"step": "PF* → F* + P*", "times": "4", "rev-vdW-DF2": [-1.05, 0.22, 10.3, 10.7, 10.9], "r²SCAN+rVV10": [-1.24, 0.23, 10.2, 10.6, 10.9], "optB88-vdW": [-1.0, 0.31, 9.3, 9.9, 10.3], "RPBE": [-0.99, 0.31, 9.3, 9.9, 10.3], "bonds_at_the_saddle": "F–P 1.81 Å", "log10_prefactor": 12.6}, {"step": "Co* → Co(s)", "values": "as above"}, {"step": "2 CoSi(s) → Co2Si(s) + Si*", "times": "13/4", "reaction_energy_eV": {"rev-vdW-DF2": 0.94, "r²SCAN+rVV10": 0.9, "optB88-vdW": 0.84, "RPBE": 0.96}}, {"step": "Si* + F* → SiF*", "times": "13/4", "rev-vdW-DF2": [-0.09, 0.63, 6.1, 7.2, 8.0], "r²SCAN+rVV10": [-0.15, 0.86, 3.6, 5.2, 6.3], "optB88-vdW": [-0.06, 0.61, 6.3, 7.4, 8.2], "RPBE": [-0.08, 0.68, 5.5, 6.8, 7.7], "bonds_at_the_saddle": "F–Si 1.86 Å", "log10_prefactor": 12.8}, {"step": "SiF* + F* → SiF2*", "times": "13/4", "rev-vdW-DF2": [-0.56, 0.15, 10.8, 11.0, 11.2], "r²SCAN+rVV10": [-0.45, 0.19, 10.3, 10.7, 10.9], "optB88-vdW": [-0.65, 0.16, 10.7, 11.0, 11.2], "RPBE": [-0.63, 0.24, 9.8, 10.3, 10.6], "bonds_at_the_saddle": "Si–F 2.15 Å", "log10_prefactor": 12.4}, {"step": "SiF2* + F* → SiF3*", "times": "13/4", "rev-vdW-DF2": [-0.52, 10.5, 10.8, 11.0], "r²SCAN+rVV10": [-0.57, 0.13, 10.6, 10.9, 11.0], "optB88-vdW": [-0.56, 10.5, 10.8, 11.0], "RPBE": [-0.53, 0.27, 9.1, 9.6, 9.9], "bonds_at_the_saddle": "F–Si 2.22 Å", "log10_prefactor": 12.0}, {"step": "SiF3* + H* → SiHF3*", "rev-vdW-DF2": [0.02, 0.21, 11.1, 11.5, 11.7], "r²SCAN+rVV10": [-0.07, 0.16, 11.6, 11.9, 12.1], "optB88-vdW": [0.06, 0.27, 10.4, 10.9, 11.3], "RPBE": [0.04, 0.22, 10.9, 11.3, 11.6], "bonds_at_the_saddle": "Si–H 2.23 Å", "log10_prefactor": 13.3}, {"step": "SiHF3* → SiHF3(g)", "rev-vdW-DF2": [1.18, 1.18, 4.1, 6.2, 7.6], "r²SCAN+rVV10": [1.43, 1.43, 1.4, 3.9, 5.7], "optB88-vdW": [1.15, 1.15, 4.4, 6.4, 7.8], "RPBE": [0.6, 0.6, 10.2, 11.2, 11.9], "log10_prefactor": 16.5}, {"step": "SiF3* + F* → SiF4*", "times": "9/4", "note": "Its top is the highest of several saddles.", "rev-vdW-DF2": [0.64, -3.5, -0.7, 1.2], "r²SCAN+rVV10": [0.64, 1.57, -4.3, -1.4, 0.6], "optB88-vdW": [0.64, 1.51, -3.6, -0.8, 1.1], "RPBE": [0.45, 1.61, -4.8, -1.8, 0.3], "bonds_at_the_saddle": "F–Si 2.25 Å", "log10_prefactor": 12.4}, {"step": "SiF4* → SiF4(g)", "times": "9/4", "rev-vdW-DF2": [0.23, 0.23, 12.8, 13.1, 13.1], "r²SCAN+rVV10": [0.33, 0.33, 11.9, 12.2, 12.5], "optB88-vdW": [0.31, 0.31, 12.0, 12.4, 12.6], "RPBE": [-0.11, 0.0, 13.0, 13.1, 13.1], "log10_prefactor": 15.1}]}, "by_thermodynamics": {"about": "Each reactant's most favourable overall reaction by itself or with the film, whatever its rate, among the calculated solids and this network's gases, by rev-vdW-DF2's free energy at 300 °C.", "CoH(PF3)4": {"reaction": "3 CoSi(s) + CoH(PF3)4(g) → 4 CoP(s) + 3 SiF4(g) + 1/2 H2(g)", "electronic energy, and free energy at 200, 300 and 400 °C with each gas at 1 bar, in eV": {"rev-vdW-DF2": [-9.28, -10.98, -11.29, -11.61], "r²SCAN+rVV10": [-9.38, -11.08, -11.4, -11.71], "optB88-vdW": [-9.64, -11.34, -11.66, -11.97], "RPBE": [-8.66, -10.36, -10.67, -10.99]}, "agreement": "The functionals agree on the sign at 300 °C, where they differ by up to 0.99 eV, or 9% of its mean size."}, "SiH4": {"reaction": "CoSi(s) + SiH4(g) → CoSi2(s) + 2 H2(g)", "electronic energy, and free energy at 200, 300 and 400 °C with each gas at 1 bar, in eV": {"rev-vdW-DF2": [-0.4, -0.92, -1.02, -1.12], "r²SCAN+rVV10": [-0.43, -0.95, -1.04, -1.14], "optB88-vdW": [-0.32, -0.84, -0.93, -1.04], "RPBE": [-0.15, -0.67, -0.77, -0.87]}, "agreement": "The functionals agree on the sign at 300 °C, where they differ by up to 0.27 eV, or 29% of its mean size."}}, "decomposition_in_the_gas": {"method": "Single points in Gaussian bases in our DFT code, on PBE0-D3(BJ) structures, for the single steps that a search with the learned potential OrbMol-v2 found likeliest. Saddles have transition-state theory's rates, and bonds that break without one a ceiling, from rejoining at every collision. The rates are for 10 Pa of the vapour in 100 Pa of N2, and are forward ones alone, so less is lost where the products rejoin. Surfaces, chains and routes of several steps aren't counted, and can be far faster. Against 5 measured rates of silanes' and aluminium alkyls' eliminations at high pressure, the rates were off by a mean factor of 18.1 in ωB97M-V, 19.8 in PBE0-D3(BJ) and 86.0 in r²SCAN-D4. As free-energy barriers, in ωB97M-V, 8 differences between them of over 0.2 eV (0.68 on average) were 29% off, and 100% had the right sign. So ωB97M-V missed our pass mark (tenfold, with differences under 50% off and 85% right in sign). No transition metal's rate was checked, nor the slowing at low pressure. These rates aren't in the simulation.", "CoH(PF3)4": {"fastest_at_400_°C": "CoH(PF3)4 → CoH(PF3)3 + PF3", "log10 of a ceiling on the calculated channels' forward rate per second at 200, 300 and 400 °C": {"ωB97M-V": [-0.3, 3.3, 5.7], "PBE0-D3(BJ)": [-1.5, 2.3, 5.0], "r²SCAN-D4": [-3.6, 0.6, 3.5], "ωB97M(2)": [-6.0, -1.4, 1.8], "CCSD(T)": [-2.4, 1.6, 4.3]}}, "SiH4": {"fastest_at_400_°C": "SiH4 → SiH2 + H2", "doubts": ["This molecule is one of the check's. At 837 °C and high pressure, ωB97M-V's rate for single molecules is 7.4 times too slow."], "log10 of the calculated channels' forward rate per second at 200, 300 and 400 °C": {"ωB97M-V": [-13.9, -9.4, -6.3], "PBE0-D3(BJ)": [-14.8, -10.2, -6.9], "r²SCAN-D4": [-15.2, -10.5, -7.2], "ωB97M(2)": [-14.9, -10.2, -7.0], "CCSD(T)": [-14.4, -9.8, -6.7]}}}}, "simulated_growth": {"about": "Simulated every 25 °C. Growth is the metal's atoms a nm² in the last cycle, and counts from 0.15. It's unlimited, as in chemical vapour deposition, if it's over 30 or if a dose of the precursor by itself still deposits over a quarter as much after 200 to 1,900 s of it, on the shared steps, which lack any traps or routes that this cycle's add. That deposit may then still be changing, by tenfold or more. What one reactant deposits otherwise is named at about that share, and etching is a net loss of the metal. Such rates assume an endless supply of gas. Self-limited growth needn't be saturated, since the cycle may clear the residues that stop a reactant by itself. A window is where growth is self-limited, the metal's share of the deposit is within 9 at.% of the film's, the precursor doesn't go on depositing with its residues, and no foreign solid is named. One is named only if it's favoured at the end of every dose (in unlimited growth, of the precursor's), among the elements and the incomplete set of compounds, nearly all binary, that were calculated. The face also has to hold over one atom a nm² of each of its foreign elements, even if only in whole ligands, so a solid may be favoured within a window too. Of several, the one that gains most for each of its atoms is named, though another may be more stable. All four functionals put every checked deposition from a halide, a carbonyl or RuO4 too far uphill, by about half of its enthalpy's mean size, so a lack of growth, or etching, may be false even where they agree.", "doubt": "Any metal from the precursor by itself grows at this compound face's rates, though it would soon cover the face, so such growth may be false.", "rev-vdW-DF2": {"°C": [100, 150, 200, 250, 300, 350, 400], "Co in a cycle": [0, 0, 0, 0, 0, 0, 0], "Si in a cycle": [0, 0, 0, 0, 0, 0.0051, 0.008], "Co from the precursor alone": [0, 0, 0.0088, 0.016, 0, 0, 0], "still_changing_in_the_last_cycle": "500 to 650 °C", "at_400_°C_where_the_cycles_give_no_growth": {"left_on_each_nm2": {"Si*": 15, "P*": 6.2}, "most_limiting_step": "None was found within a few cycles, but making PF3* → PF3(g) ten times faster both ways helps later. Over the last 20 of 200 more cycles the mean growth is 0.0034 with that haste, and 0.0019 without. No other step was followed so long."}}, "r²SCAN+rVV10": {"°C": [100, 150, 200, 250, 300, 350, 400], "Co in a cycle": [0, 0, 0, 0, 0, 0, 0], "Si in a cycle": [0, 0, 0, 0, 0, 0, 0], "Co from the precursor alone": [0, 0, 0, 0, 0, 0, 0], "at_400_°C_where_the_cycles_give_no_growth": {"left_on_each_nm2": {"Si*": 15, "P*": 5.5}, "most_limiting_step": "The face is still slowly filling with P, of which the doses remove less than they bring."}}, "optB88-vdW": {"°C": [100, 150, 200, 250, 300, 350, 400], "Co in a cycle": [0, 0, 0, 0.006, 0.0098, 0.015, 0.022], "Si in a cycle": [0, 0, 0.0069, 0.012, 0.02, 0.03, 0.044], "Co from the precursor alone": [0.0092, 0.027, 0.037, 0.02, 0.01, 0.015, 0.022], "the same if its residues can form solids": [0.007, 0.011, 0.021, 0, 0, 0.018, 0.051], "still_changing_in_the_last_cycle": "275 to 650 °C", "at_400_°C_where_the_cycles_give_no_growth": {"left_on_each_nm2": {"Si*": 15, "P*": 7.1}, "most_limiting_step": "CoH(PF3)4* → Co(PF3)4* + H*, in the dose and purge of CoH(PF3)4. Its barrier on the bare face is 0.26 eV. Made ten times faster both ways, it raises the growth a few cycles later from 0.021 to 0.14, the most of 19 tried that pile up no residue. Over the last 20 of 200 more cycles the mean growth is 0.027 with that haste, and 0.01 without."}}, "RPBE": {"°C": [100, 150, 200, 250, 300, 350, 400], "Co in a cycle": [0, 0, 0, 0, 0, 0, 0], "Si in a cycle": [0, 0, 0, 0, 0, 0, 0], "Co from the precursor alone": [0, 0, 0, 0, 0, 0, 0], "at_400_°C_where_the_cycles_give_no_growth": {"left_on_each_nm2": {"Si*": 15}, "most_limiting_step": "CoH(PF3)4* → Co(PF3)4* + H*, in the dose and purge of CoH(PF3)4. Its barrier on the bare face is 0.27 eV. Made ten times faster both ways, it raises the growth a few cycles later from 1.8e-06 to 1.6e-05, the most of 19 tried that pile up no residue. Over the last 20 of 200 more cycles the mean growth is 1.6e-05 with that haste, and 1.8e-06 without."}}, "rev-vdW-DF2, if every adsorbate crowds every other": {"50 to 100 °C": "no growth of CoSi", "125 to 575 °C": "no growth of CoSi, with solid SiP favoured", "600 to 650 °C": "no growth of CoSi, with solid SiP favoured; the precursor by itself deposits more if its residues can form Co2P"}}, "one_simulated_cycle": {"about": "Cycle 100 of rev-vdW-DF2's simulation at 400 °C, on each nm². Only the largest amounts are given.", "doses": [{"dose": "CoH(PF3)4", "gases_given_off_less_taken_up": {"PF3(g)": 0.014}, "left_after_its_purge": {"Si*": 15, "P*": 6.2}, "change_in_solids": {}}, {"dose": "SiH4", "gases_given_off_less_taken_up": {"H2(g)": 0.022, "SiH4(g)": -0.011}, "left_after_its_purge": {"Si*": 15, "P*": 6.2}, "change_in_solids": {}}]}, "simulated_window_up_to_400_°C": {"rev-vdW-DF2": "none", "r²SCAN+rVV10": "none", "optB88-vdW": "none", "RPBE": "none", "agreement": "No functional has one.", "rev-vdW-DF2, if every adsorbate crowds every other": "none"}}